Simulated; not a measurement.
{"formula": "Y5Zr", "space_group": "Cm", "property": "magnetic moments under pressure", "method": {"name": "r²SCAN, from cells of slightly less and more volume with the shape and atoms relaxed, at 0 K", "program": "dft", "known_error": "In our tests of r²SCAN on three strongly magnetic metals, the net moment's fall with pressure was within 12% of the measured one in two of them, but three times too small in YFe₂, and in 29 crystals whose d ln m/d ln V was 1 or more, another meta-GGA found no magnetic order in half, and typically differed by a factor of two in the rest."}, "notes": ["The remaining notes are on the crystal's structure and ground state.", "r²SCAN can give a metal moments that are too large, or that the real one lacks, and can choose the wrong order."], "values": {"log_moment_slope_with_log_volume": 1.17, "hydrostatic_bulk_modulus_GPa": 46.0}, "structure": {"cell": {"a": 12.944, "b": 3.584, "c": 8.402, "beta": 104.09}, "sites": [["Y", "2a", 0, 0, 0], ["Y", "2a", 0.0619, 0, 0.5771], ["Y", "2a", 0.3322, 0, 0.646], ["Y", "2a", 0.3759, 0, 0.2655], ["Y", "2a", 0.7193, 0, 0.9306], ["Zr", "2a", 0.6655, 0, 0.3158]], "relaxed_in": "r²SCAN", "starting_structure": "a calculated one from the Alexandria database"}, "ground_state": {"method": "r²SCAN", "program": "dft", "energy_above_hull_meV_per_atom": 69, "magnetic_order": "antiferromagnetic"}, "notes_on_the_results": {"notes": ["With 2% less and more volume (steps of 0.02 in ln V), and the shape and atoms relaxed, in the same magnetic order, the pressure changes by +0.95 and −0.89 GPa, which is a bulk modulus of 46.0 GPa. Each 1% of volume changes a by 0.37%, b by 0.32% and c by 0.34%, and the angles too.", "The integral of the spin density's size, which is 0.52 μB per atom, changes by −2.37% when squeezed and by +2.33% when stretched, so d ln m/d ln V is 1.17."]}, "run_times": {"this_property": ["r²SCAN relaxation in a fixed cell, 7 runs (12 atoms, 240 k-points, spin-polarised): from 57 s (3 steps) to 3.8 min (4 steps) on 16 vCPUs, summing to 13 min."]}}